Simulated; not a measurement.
{"formula": "LaNb3O9", "space_group": "C2", "property": "second-order optical susceptibility", "method": {"name": "r²SCAN perturbation theory to third order, for the electrons at low frequency with the ions held", "program": "The DFT code, with our own scripts for the figures over directions", "known_error": "In our tests on 17 crystals with gaps over 1.5 eV in r²SCAN, a main entry was typically 15% from the one measured with infrared light and at worst 3 times it, in NaNO₂, and small entries were far rougher."}, "notes": ["The response has local fields but no excitons, and keeps r²SCAN's own gap, which is about 2.6 eV on its k-mesh, though a mesh can miss the band edges.", "d is half of χ⁽²⁾, in Voigt's notation with x along a, y along b and z normal to both. Symmetry, and Kleinman's at low frequency, gives the entries that aren't listed, and all change sign in the inverted crystal.", "A powder's d is Kurtz and Perry's root mean square over orientations, which ignores phase matching. The largest d is a size, without its sign.", "The remaining notes are on the crystal's structure and ground state.", "The gap in r²SCAN is typically 20 to 30% too narrow, by our tests."], "caution": "The crystal's structure or ground state is in some doubt; see the notes after the results.", "structure": {"cell": {"a": 16.776, "b": 5.578, "c": 9.688, "beta": 125.5}, "sites": [["La", "4c", 0.1691, 0, 0.3373], ["Nb", "4c", 0.0755, 0.501, 0.4109], ["Nb", "4c", 0.0844, 1.0042, 0.9174], ["Nb", "4c", 0.2479, 1.0007, 0.762], ["O", "2a", 0, 0.9838, 0], ["O", "2b", 0, 0.4761, 0.5], ["O", "4c", 0.0092, 0.2203, 0.2527], ["O", "4c", 0.009, 0.7403, 0.249], ["O", "4c", 0.164, 0.7403, 0.0972], ["O", "4c", 0.1659, 0.2214, 0.0984], ["O", "4c", 0.1662, 0.978, 0.8364], ["O", "4c", 0.1734, 0.2219, 0.5761], ["O", "4c", 0.1736, 0.7238, 0.5767], ["O", "4c", 0.1751, 0.4663, 0.3512]], "relaxed_in": "r²SCAN", "starting_structure": "a calculated one from the Alexandria database"}, "values": {"powder_d_pm_per_V": 9.57, "largest_d_with_pump_and_harmonic_polarised_alike_pm_per_V": 15.2, "light_polarised_for_that_d": "along b", "d_pm_per_V": {"d22": -15.2, "d23": -6.26, "d16": -4.61, "d14": -0.61}, "refractive_indices_for_light_polarised": {"along b": 2.266, "at θ = 20° from z and φ = 0° from x": 2.294, "at θ = 70° from z and φ = 180° from x": 2.323}, "miller_ratio_pm_per_V": 0.124}, "ground_state": {"method": "r²SCAN", "program": "dft", "energy_above_hull_meV_per_atom": 25, "magnetic_order": "none"}, "notes_on_the_results": {"notes": ["Miller's ratio is the powder's d over the cube of the mean linear susceptibility. The run bounds its own numerical error at 0.01 pm/V in an entry of d.", "The remaining notes are on the crystal's structure and ground state.", "The crystal lies 25 meV per atom above another structure of this formula, one from Alexandria in space group P2_1/m."]}, "run_times": {"this_property": ["r²SCAN DFPT Raman tensors and χ⁽²⁾ with their ground state (26 atoms, 48 k-points, further k-points of its own for the field's response): 6.1 min on 16 vCPUs (Intel Xeon)."]}}